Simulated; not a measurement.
{"formula": "Li4CeO4", "space_group": "Cmcm", "property": "spin–orbit splittings at the band edges", "method": {"name": "r²SCAN with spin–orbit coupling", "program": "dft", "known_error": "In our tests on 11 semiconductors with no atom heavier than tellurium, r²SCAN's split-off energies were typically 5% under the measured ones (in Carrier and Wei, arXiv:cond-mat/0403409), while its gaps are usually too narrow, and its spin splittings have had only one test against measurement (Sakano et al., arXiv:1205.3005)."}, "notes": ["The bands, and so the gap, were made self-consistent with spin–orbit coupling, with no atom moved.", "The crystal has an inversion, which with time reversal keeps every level twofold, so no band's spins are split.", "Coordinates of k are in the reciprocal axes of the conventional cell.", "The remaining notes are on the crystal's structure and ground state.", "The gap in r²SCAN is typically 20 to 30% too narrow, by our tests."], "structure": {"cell": {"a": 8.421, "b": 6.644, "c": 6.884}, "sites": [["Li", "8e", 0.1532, 0, 0], ["Li", "8g", 0.1439, 0.2408, 0.25], ["Ce", "4c", 0, 0.6289, 0.25], ["O", "8f", 0, 0.2345, 0.0303], ["O", "8g", 0.2388, 0.5003, 0.25]], "relaxed_in": "r²SCAN", "starting_structure": "a calculated one from the Alexandria database"}, "values": {"r²SCAN_gap_without_the_coupling_eV": 2.14, "r²SCAN_gap_with_the_coupling_eV": 2.03, "valence_top_at": "zone-boundary point k = (1, 0, 0)", "conduction_bottom_at": "near k = (0.17, 0, 0)", "valence_spin_splitting_meV": 0, "valence_spin_splitting_coefficient_α_eV_Å": 0, "conduction_spin_splitting_meV": 0, "conduction_spin_splitting_coefficient_α_eV_Å": 0}, "ground_state": {"method": "r²SCAN", "program": "dft", "energy_above_hull_meV_per_atom": 49, "magnetic_order": "none"}, "notes_on_the_results": {"notes": ["Without the coupling, neither edge is a threefold level that lies clear of the other bands, so no split-off energy is given."]}, "run_times": {"this_property": ["r²SCAN+SOC single point with band energies (18 atoms, 60 k-points, with a search for the band edges over many further k-points): 7 s on 16 vCPUs (AMD EPYC)."]}}